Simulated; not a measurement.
{"title": "CF₄ breaking its C–F bond, on bare wurtzite ZnO(10-10)", "sort": "an etchant's dissociation", "process": "chemical etching, by neutral molecules or atoms in a vacuum, with no ions, light or solvent", "equation": "the surface + CF₄(g) → CF₃ (on 1 O) + F (on 2 Zn)", "notation": "A star marks an atom that is bound to the rest of the solid, a dot a dangling bond, and (g) one molecule or atom in the gas.", "surface": "bare wurtzite ZnO(10-10).", "molecules": ["CF₄, carbon tetrafluoride"], "series": [{"series": "A molecule breaks one of its bonds on a bare surface (the surface: bare wurtzite ZnO(10-10))", "what_changes": "the etchant", "here": "CF₄"}, {"series": "A molecule breaks one of its bonds on a bare surface (the etchant: CF₄)", "what_changes": "the surface and its site", "here": "bare wurtzite ZnO(10-10)"}], "method": {"slab": "The slab was cut from the bulk crystal, with 4 bilayers, of which the lowest 2 are held. Its back is bare and relaxed. For this record DFT relaxed all but the 64 held atoms of the slab's 128 (Zn₆₄O₆₄), in a periodic cell of 12.90 by 10.39 Å at 90° (1.34 nm²) that is 27.5 Å high. The cell's sides and the held atoms' places were set beforehand, with our DFT code, another plane-wave PAW code.", "dft": "Plane-wave PAW DFT in VASP 6.6.1, with a cutoff of 500 eV, the Γ point alone, Gaussian smearing of 0.01 eV and a dipole correction. Each gas is one molecule in a box, at the same cutoff. The PAW datasets are VASP's C_GW_new, F_GW_new, O_GW_new and Zn_GW, whose projectors are applied in real space on slabs. Structures were converged on r²SCAN+rVV10's own forces, to 0.03 eV/Å unless a doubt says otherwise, by our optimiser, in which a learned potential only chooses the next point. Each energy is then a single point from a fresh start, with its total moment held at a whole number. Where a closed shell on a slab had orbitals that polarise easily, or a narrow gap, a start with opposed moments was tried too, and a triplet if that won, if the gap was narrow or, in r²SCAN+rVV10, if one atom had filled and empty levels close together. A molecule with a small gap was tried at other total moments. Other methods began from r²SCAN+rVV10's moments, and on a slab kept an open shell's total. The lowest state is given, and that search can miss a lower one. The values in HSE06-D3(BJ), rev-vdW-DF2 and RPBE are such single points on r²SCAN+rVV10's structures, and not those methods' own minima or saddles. RPBE has no dispersion term, so can put a state that dispersion binds, as it does a large adsorbed molecule, far too high. Short launches in RPBE start each run, seed its spins, and print the charges of r²SCAN+rVV10's orbitals, which they then hold still. Their energies and forces, of which VASP can warn, aren't used. HSE06's exact exchange is on VASP's coarser grid (PRECFOCK = Fast), which by an estimate puts about 1% of such cases off by 0.02 to 0.05 eV, or over 10% of a small value.", "search": "Paths were searched with the potential PET-MAD (PET-MAD-S 1.6, learned from r²SCAN without spin), with D3(BJ) added. From 3 choices of reacting atoms it relaxed 94 poses with the bonds half made, tried to climb from 2 of them to saddles, and drove the bonds from 10 other starts, and found 9 paths, repeats included. 3 of the lowest paths were then tried in DFT. The record gives one that runs downhill from the gas if there is one, and otherwise the lowest, preferring those without side reactions. Each saddle has a negative curvature in DFT, and was followed down on both sides. A lower path, or another reaction altogether, may exist. Any barrier between the gas and the path's start wasn't searched for in DFT. Beside those counts, a second search from 20 new starts, with another learned potential, offered DFT two further paths. The lowest product was sought from poses of the whole gas, and then by 201 relaxations in another learned potential, with the fragments set down at random sites or as in like cases' products. DFT relaxed 4 of the forms that those searches gave. The times that are listed leave out those searches' runs on the potentials.", "zero_point_terms": "They are harmonic, from the vibrations of 11 atoms at and around the reacting bonds, with all the others held. DFT's are from central differences of 0.03 Å, which soften the turning of an X–H, so that a free H₂'s or HF's reads up to about 200i cm⁻¹. "}, "known_errors": ["This sort of step hasn't been checked against measurements. Where 17 saddles from the same search were set against experiments, mostly for small molecules on silicon and metals, r²SCAN+rVV10's energy from the gas was off by 0.38 eV on average (70% of their mean size), and too low in 16. These checks, and any counts of repeated searches, are from calculations in our DFT code, another code. The quickest 26 of 28 steps that were searched afresh in both codes had the same sort of outcome, though in one a search found only a part of the path. Their r²SCAN+rVV10 barriers and other energies differed by a mean 0.018 eV (under 2%), and by at most 0.05 eV but for two reaction energies (0.13 and 0.28 eV), whose searches probably found different products. The other 2 weren't compared.", "In a random 44 steps with a whole barrier, a harder search from another seed moved that by a mean 0.04 eV (3%), and lowered no highest saddle by over 0.05 eV, but in two it found only a barrier 0.3 or 0.5 eV (5 or 48%) higher. Of eight with a partial or stray path, it lowered one by 1.05 eV (75% of those barriers' mean). Of 11 with no barrier, it gave a saddle in one. ", "Energies are electronic ones, extrapolated to no smearing, with no zero-point, thermal or entropy terms and no spin–orbit coupling. They hold for this slab and coverage, and the slab's size wasn't varied for this case.", "The usual search tries only some starts, at nearby pairs of sites, so for a dissociation it can miss a much easier route, such as an attack from another side or by a farther atom."], "reacting_bonds": {"mechanism_searched": "One C–F bond parts. The halves were drawn towards open atoms of the surface, but are free to end anywhere, or to part further.", "site_and_mechanism": "with F drawn to Zn and C to O", "bonds_to_break": ["F130–C129"], "pairs_that_the_search_drew_together": ["Zn113–F130", "O121–C129"]}, "outcome": "One saddle was found on the path.", "values": [{"quantity": "barrier", "definition": "The energy of the saddle less that of the adsorbed complex. The path itself starts 0.04 eV above the latter, and no barrier between those two was calculated.", "eV": {"r²SCAN+rVV10": 2.14, "HSE06-D3(BJ)": 2.51, "rev-vdW-DF2": 2.01, "RPBE": 2.31}, "agreement": "The slab's 3 methods with dispersion span 0.50 eV, or 23% of r²SCAN+rVV10's value.", "zero_point_term_to_add_eV": {"r²SCAN+rVV10": -0.05}}, {"quantity": "saddle's energy from the gas", "definition": "The energy of the saddle less that of the reactants apart. It's negative where the saddle lies below the gas's level.", "eV": {"r²SCAN+rVV10": 1.8, "HSE06-D3(BJ)": 2.28, "rev-vdW-DF2": 1.8, "RPBE": 2.48}, "agreement": "The slab's 3 methods with dispersion agree on the sign, and span 0.48 eV, or 27% of r²SCAN+rVV10's value. RPBE, without dispersion, has the same sign as r²SCAN+rVV10.", "zero_point_term_to_add_eV": {"r²SCAN+rVV10": -0.03}}, {"quantity": "reverse barrier", "definition": "The energy of the saddle less that of the path's end.", "eV": {"r²SCAN+rVV10": 3.51, "HSE06-D3(BJ)": 3.76, "rev-vdW-DF2": 3.22, "RPBE": 3.29}, "agreement": "The slab's 3 methods with dispersion span 0.54 eV, or 15% of r²SCAN+rVV10's value.", "zero_point_term_to_add_eV": {"r²SCAN+rVV10": -0.04}}, {"quantity": "largest rise", "definition": "Each method's own largest rise from one state to a later one, between the reactants and the products, among the states that it calculated. In r²SCAN+rVV10 it's from the adsorbed complex to the saddle.", "eV": {"r²SCAN+rVV10": 2.14, "HSE06-D3(BJ)": 2.51, "rev-vdW-DF2": 2.01, "RPBE": 2.48}, "agreement": "The slab's 3 methods with dispersion span 0.50 eV, or 23% of r²SCAN+rVV10's value.", "zero_point_term_to_add_eV": {"r²SCAN+rVV10": -0.05}}, {"quantity": "adsorption energy", "definition": "The energy of the adsorbed complex less that of the reactants apart. It's negative where the gas binds, before it reacts. Only places near the reacting sites were searched.", "eV": {"r²SCAN+rVV10": -0.34, "HSE06-D3(BJ)": -0.23, "rev-vdW-DF2": -0.21, "RPBE": 0.17}, "agreement": "The slab's 3 methods with dispersion agree on the sign, and span 0.13 eV, or 38% of r²SCAN+rVV10's value. RPBE, without dispersion, has the opposite sign to r²SCAN+rVV10.", "zero_point_term_to_add_eV": {"r²SCAN+rVV10": 0.01}}, {"quantity": "reaction energy", "definition": "The energy of the path's end less that of the reactants apart. It's negative where the step releases energy. The product is the minimum in which this path ends, and may not be the lowest.", "eV": {"r²SCAN+rVV10": -1.71, "HSE06-D3(BJ)": -1.48, "rev-vdW-DF2": -1.42, "RPBE": -0.81}, "agreement": "The slab's 3 methods with dispersion agree on the sign, and span 0.29 eV, or 17% of r²SCAN+rVV10's value. RPBE, without dispersion, has the same sign as r²SCAN+rVV10.", "zero_point_term_to_add_eV": {"r²SCAN+rVV10": 0.0}}], "rate_constants": {"about": "log₁₀ of rates in s⁻¹ over one saddle at one site, by harmonic transition-state theory. Each takes its method's energies, and r²SCAN+rVV10's quantum vibrations of the atoms that the zero-point terms cover, with those under 50 cm⁻¹ raised to that. The spread is that of the methods with dispersion. It isn't the whole error, since tunnelling, other paths, anharmonic motion and the other atoms' entropy are left out. None is given where a barrier is too low for the theory, or from a molecule that the method binds by under 3kT. They haven't been checked against measurements, and aren't rates of growth or etching.", "tables": [{"of": "From the gas over the saddle. It's for a free site and an ideal gas at 1 Torr, and holds while adsorbed molecules mostly desorb again. None is given where they would mostly fill the site.", "rates": [{"celsius": 25, "log10_per_second": {"r²SCAN+rVV10": -28.5, "HSE06-D3(BJ)": -36.7, "rev-vdW-DF2": -28.6, "RPBE": -40.1}, "spread_in_decades": 8.2}, {"celsius": 250, "log10_per_second": {"r²SCAN+rVV10": -15.3, "HSE06-D3(BJ)": -20.0, "rev-vdW-DF2": -15.4, "RPBE": -21.9}, "spread_in_decades": 4.7}, {"celsius": 600, "log10_per_second": {"r²SCAN+rVV10": -8.1, "HSE06-D3(BJ)": -10.9, "rev-vdW-DF2": -8.1, "RPBE": -12.0}, "spread_in_decades": 2.8}]}, {"of": "From the adsorbed complex over the saddle. The molecule can desorb instead, so this doesn't rank gases by how readily they react.", "rates": [{"celsius": 25, "log10_per_second": {"r²SCAN+rVV10": -23.6, "HSE06-D3(BJ)": -29.9, "rev-vdW-DF2": -21.4, "RPBE": null}, "spread_in_decades": 8.5}, {"celsius": 250, "log10_per_second": {"r²SCAN+rVV10": -8.4, "HSE06-D3(BJ)": -11.9, "rev-vdW-DF2": -7.1, "RPBE": null}, "spread_in_decades": 4.8}, {"celsius": 600, "log10_per_second": {"r²SCAN+rVV10": -0.2, "HSE06-D3(BJ)": null, "rev-vdW-DF2": null, "RPBE": null}}]}, {"of": "Backwards from the path's end over the saddle.", "rates": [{"celsius": 25, "log10_per_second": {"r²SCAN+rVV10": -45.9, "HSE06-D3(BJ)": -50.2, "rev-vdW-DF2": -41.1, "RPBE": -42.2}, "spread_in_decades": 9.1}, {"celsius": 250, "log10_per_second": {"r²SCAN+rVV10": -20.5, "HSE06-D3(BJ)": -23.0, "rev-vdW-DF2": -17.8, "RPBE": -18.4}, "spread_in_decades": 5.2}, {"celsius": 600, "log10_per_second": {"r²SCAN+rVV10": -7.1, "HSE06-D3(BJ)": -8.5, "rev-vdW-DF2": -5.4, "RPBE": -5.8}, "spread_in_decades": 3.1}]}]}, "notes": ["A separate search over sites and conformers found no product of this equation alone that lies more than 0.05 eV below this path's."], "states": {"about": "All of these are r²SCAN+rVV10's, unless a key names another method. An atom's number is its place in the cell, and a bonded neighbour is any atom within about 1.3 times the sum of the covalent radii, which at a saddle can be a mere contact. Energies count from the surface before the step, with any arriving gas far away. An imaginary wavenumber is from DFT's curvature along a direction that the optimiser's model gave, so its size is roughly a lower limit. A slab's gap and edges are those of the whole thin slab at its k-points, surface states and underside included, so they aren't the material's own. Where a molecule has no bound empty level, its LUMO is a state of its box. The dipole is the whole cell's, and is positive where its positive end is on top. Bader's charges are from VASP's smooth valence density, in basins that critic2 found, and in tests lay up to 0.23 e from those of our DFT code (about 6% of Si's, and 10% of H's). ", "in_order": [{"state": "the surface before the step", "is": "a minimum", "bonded_neighbours_Å": {"Zn113": "O121 1.84, O107 1.91, O105 1.91", "O121": "Zn113 1.84, Zn97 1.91, Zn99 1.91"}, "bader_charges_e": {"Zn113": 1.22, "O121": -1.22}, "gap_eV": {"r²SCAN+rVV10": 1.23, "HSE06-D3(BJ)": 2.51}, "band_edges_from_the_vacuum_eV": {"r²SCAN+rVV10": {"highest_filled": -5.91, "lowest_empty": -4.68}, "HSE06-D3(BJ)": {"highest_filled": -6.72, "lowest_empty": -4.22}}, "dipole_e_Å": -0.02}, {"state": "the arriving gas", "is": "a molecule of CF₄", "lengths_Å": {"F130–C129": 1.32}, "bonded_neighbours_Å": {"C129": "F132 1.32, F133 1.32, F130 1.32, F131 1.32", "F130": "C129 1.32"}, "bader_charges_e": {"C129": 2.64, "F130": -0.66}, "homo_lumo_gap_eV": {"r²SCAN+rVV10": 10.78, "HSE06-D3(BJ)": 11.86}}, {"state": "the adsorbed complex", "is": "a minimum off the path, the lowest that was found with the gas whole, which may lie at another site", "energy_eV": -0.34, "lengths_Å": {"F130–C129": 1.35, "F130–Zn113": 2.52, "F132–Zn98": 3.16}, "bonded_neighbours_Å": {"Zn98": "O128 1.91, O122 1.91, O105 1.97, O90 2.05", "Zn113": "O121 1.85, O107 1.92, O105 1.92", "C129": "F133 1.31, F131 1.32, F132 1.33, F130 1.35", "F130": "C129 1.35", "F132": "C129 1.33"}, "bader_charges_e": {"Zn98": 1.27, "Zn113": 1.24, "C129": 2.63, "F130": -0.67, "F132": -0.67, "sum over the atoms from the gas": -0.02}, "gap_eV": {"r²SCAN+rVV10": 1.24, "HSE06-D3(BJ)": 2.51}, "dipole_e_Å": 0.1}, {"state": "the path's start", "is": "a minimum", "energy_eV": -0.3, "lengths_Å": {"F130–C129": 1.35, "Zn113–F130": 2.49, "O121–C129": 3.38}}, {"state": "the saddle", "is": "a saddle", "energy_eV": 1.8, "lengths_Å": {"F130–C129": 1.81, "Zn113–F130": 1.95, "O121–C129": 2.06}, "imaginary_wavenumber_per_cm": 319, "bonded_neighbours_Å": {"Zn113": "O105 1.93, O121 1.93, O107 1.93, F130 1.95", "O121": "Zn113 1.93, Zn97 1.94, Zn99 1.94", "C129": "F131 1.30, F132 1.32, F133 1.36", "F130": "Zn113 1.95"}, "bader_charges_e": {"Zn113": 1.31, "O121": -1.12, "C129": 2.29, "F130": -0.6, "sum over the atoms from the gas": -0.26}, "gap_eV": {"r²SCAN+rVV10": 1.24, "HSE06-D3(BJ)": 2.52}, "dipole_e_Å": -0.12}, {"state": "the path's end", "is": "a minimum", "energy_eV": -1.71, "lengths_Å": {"F130–C129": 3.08, "Zn113–F130": 1.91, "O121–C129": 1.33}, "bonded_neighbours_Å": {"Zn113": "F130 1.91, O107 1.92, O105 1.95, O121 2.26", "O121": "C129 1.33, Zn99 2.12, Zn97 2.13, Zn113 2.26", "C129": "O121 1.33, F131 1.33, F132 1.34, F133 1.39", "F130": "Zn113 1.91, Zn119 2.07"}, "bader_charges_e": {"Zn113": 1.34, "O121": -1.27, "C129": 2.49, "F130": -0.74, "sum over the atoms from the gas": -0.24}, "gap_eV": {"r²SCAN+rVV10": 1.26, "HSE06-D3(BJ)": 2.54}, "dipole_e_Å": -0.27, "other_bonds_since_the_reactants": "Zn119–F130 formed, and Zn113–O121 parted"}]}, "structures": {"about": "Positions in Å of the reacting groups and the atoms that hold them, with the vacuum along +z. The minima and saddles are r²SCAN+rVV10's. The slab is periodic in its plane, so two bonded atoms may be printed a cell apart.", "the path's start": "Zn97 0.03 5.17 14.51; Zn99 3.25 5.17 14.51; O105 0.02 1.94 14.37; O107 3.25 1.94 14.36; Zn113 1.64 2.75 15.00; Zn119 -1.59 2.76 15.00; O121 1.63 4.57 15.34; C129 1.11 2.96 18.27; F130 1.78 2.16 17.41; F131 -0.07 3.25 17.74; F132 0.95 2.31 19.40; F133 1.81 4.05 18.47", "the saddle": "Zn97 -0.02 5.17 14.47; Zn99 3.26 5.17 14.44; O105 0.02 1.95 14.38; O107 3.24 1.95 14.35; Zn113 1.64 2.64 15.19; Zn119 -1.60 2.75 15.00; O121 1.63 4.57 15.29; C129 1.75 4.78 17.34; F130 1.97 3.01 17.08; F131 0.46 4.80 17.50; F132 2.37 4.59 18.49; F133 2.21 6.01 16.99", "the path's end": "Zn97 -0.14 5.15 14.38; Zn99 3.33 5.21 14.39; O105 0.00 1.91 14.17; O107 3.14 2.02 14.50; Zn113 1.47 2.33 15.38; Zn119 -1.43 2.63 15.34; O121 1.61 4.59 15.46; C129 1.63 5.01 16.72; F130 0.10 2.34 16.71; F131 0.43 5.12 17.28; F132 2.40 4.24 17.50; F133 2.19 6.29 16.80"}, "run_times": ["search for the step's paths with the learned potential PET-MAD and D3(BJ) (133 atoms): 2,961 s on 16 vCPUs (AMD EPYC).", "starts for a second search with the learned potential PET-MAD and D3(BJ) (133 atoms): 525 s on 8 vCPUs (AMD EPYC).", "searches for saddles and their ends with a learned potential, and not DFT (133 atoms): 78 s on one shared H100.", "single points on a second search's paths with the learned potential PET-MAD and D3(BJ) (133 atoms): 74 s on 4 vCPUs (AMD EPYC).", "r²SCAN+rVV10 relaxation in VASP, with the learned potential PET-MAD choosing the steps, 8 runs (128 to 133 atoms): 1,080 to 4,512 s each on 32 vCPUs (AMD EPYC, Intel Xeon).", "r²SCAN+rVV10 single point in VASP, after a rough start in RPBE, 11 runs (128 to 133 atoms): 618 to 2,620 s each on 32 vCPUs (AMD EPYC, Intel Xeon).", "r²SCAN+rVV10 relaxation of a molecule in VASP, with the learned potential PET-MAD choosing the steps (5 atoms): 335 s on 8 vCPUs (AMD EPYC).", "r²SCAN+rVV10 single point of a molecule in VASP, after a rough start in RPBE (5 atoms): 136 s on 8 vCPUs (AMD EPYC).", "r²SCAN+rVV10 search for saddles and their ends in VASP, with the learned potential PET-MAD choosing the steps (133 atoms): 13,663 s on 32 vCPUs (AMD EPYC).", "rev-vdW-DF2 single point of a molecule in VASP, after a rough start in RPBE (5 atoms): 41 s on 8 vCPUs (AMD EPYC).", "RPBE single point of a molecule in VASP, after a rough start in RPBE (5 atoms): 19 s on 8 vCPUs (AMD EPYC).", "HSE06-D3(BJ) single point of a molecule in VASP, after a rough start in RPBE (5 atoms): 29 s on 8 vCPUs (AMD EPYC).", "rev-vdW-DF2 single point in VASP, after a rough start in RPBE, 4 runs (128 to 133 atoms): 599 to 995 s each on 16 vCPUs (AMD EPYC).", "RPBE single point in VASP, after a rough start in RPBE, 4 runs (128 to 133 atoms): 574 to 1,195 s each on 16 vCPUs (AMD EPYC).", "HSE06-D3(BJ) single point in VASP, after a rough start in RPBE, 4 runs (128 to 133 atoms): 1,661 to 2,704 s each on 32 vCPUs (AMD EPYC, Intel Xeon).", "r²SCAN+rVV10 force constants by finite differences in VASP, 4 runs (128 to 133 atoms): 13,625 to 18,603 s each on 32 vCPUs (AMD EPYC, Intel Xeon).", "r²SCAN+rVV10 force constants by finite differences in VASP (5 atoms): 697 s on 8 vCPUs (AMD EPYC)."]}